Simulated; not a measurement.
{"formula": "AuGe2S2", "space_group": "C2/m", "property": "Seebeck coefficient against doping and temperature", "of": {"carriers": "electrons"}, "method": {"name": "Boltzmann equation at a constant relaxation time, on r²SCAN's bands with spin–orbit coupling and without rVV10", "program": "The DFT code and BoltzTraP2 26.3.1", "known_error": "In our tests on six undoped semimetals at 300 K, it had the wrong sign in four, and missed the measured coefficients by 9 to 177 μV/K. In later tests with the DFT code on ScAs and WSi₂, whose bands overlap by over 1 eV, it had the right signs, and missed their small coefficients by up to 7 μV/K. Our only test on a doped crystal whose bands overlap by over 0.1 eV in r²SCAN was Cu₃SbSe₄, which is really a semiconductor, and there it missed measured coefficients by up to 340 μV/K. Our checks add no k-points between the lines that a note describes, so a value can occasionally be off by several times what they show, above all where many bands cross near an edge, as in a supercell."}, "notes": ["Each mass is that of one parabolic band with as many electrons and the same conductivity or Seebeck coefficient. Those are of the electrons alone, and count the undoped crystal's own among them.", "While one sign of carrier conducts, the coefficient depends on how the relaxation time changes with energy, and not on its length. The second set of values has scattering in proportion to the density of states, which in doped crystals missed measurements by more, nearly always falling short, and sometimes had the wrong sign. Among undoped semimetals it had the measured sign in CoSi, NbP, NbAs, TaAs and ScAs, but on r²SCAN's bands not in Fe₂VAl.", "Doping only moves the Fermi level in the static crystal's bands, which is crude at 10²¹ per cm³. Phonon drag and polarons are left out, and whether the crystal can be so doped or so heated isn't calculated."], "caution": "Some of these results are doubtful; see the notes after them.", "structure": {"cell": {"a": 21.173, "b": 3.397, "c": 5.98, "beta": 102.07}, "sites": [["Au", "4i", 0.2251, 0, 0.3044], ["Ge", "4i", 0.1172, 0, 0.4096], ["Ge", "4i", 0.3133, 0, 0.0701], ["S", "4i", 0.1097, 0, 0.7981], ["S", "4i", 0.4491, 0, 0.7237]], "relaxed_in": "r²SCAN+rVV10", "starting_structure": "a calculated one from the Alexandria database"}, "values": {"net_doping_per_cm3": [1e+18, 1e+19, 1e+20, 1e+21], "seebeck_coefficient_microvolt_per_K": {"300 K": [20, 21, 21, 11], "600 K": [26, 26, 26, 16], "900 K": [26, 26, 26, 15]}, "seebeck_coefficient_with_scattering_by_density_of_states_microvolt_per_K": {"300 K": [-17, -18, -23, -74], "600 K": [-52, -52, -57, -60], "900 K": [-53, -53, -54, -39]}, "seebeck_coefficient_by_axis_microvolt_per_K": {"best conducting": {"300 K": [21, 21, 20, 6], "600 K": [25, 25, 25, 14], "900 K": [26, 26, 26, 17]}, "second": {"300 K": [16, 16, 17, 18], "600 K": [23, 23, 24, 17], "900 K": [20, 20, 20, 5]}, "third": {"300 K": [48, 49, 53, 100], "600 K": [70, 71, 74, 89], "900 K": [75, 76, 77, 55]}}, "conductivity_over_relaxation_time_1e18_per_ohm_m_s": {"300 K": [110, 110, 110, 87], "600 K": [110, 110, 100, 90], "900 K": [110, 110, 100, 93]}, "conductivity_over_relaxation_time_by_axis_1e18_per_ohm_m_s": {"best conducting": {"300 K": [230, 230, 220, 190], "600 K": [230, 230, 220, 200], "900 K": [230, 230, 220, 200]}, "second": {"300 K": [86, 86, 84, 68], "600 K": [83, 83, 82, 69], "900 K": [81, 81, 80, 73]}, "third": {"300 K": [12, 12, 12, 4.6], "600 K": [11, 11, 10, 5.3], "900 K": [10, 10, 9.7, 6.5]}}, "undoped_seebeck_coefficient_microvolt_per_K": {"300 K": 20, "600 K": 26, "900 K": 26}, "undoped_seebeck_coefficient_with_scattering_by_density_of_states_microvolt_per_K": {"300 K": -17, "600 K": -52, "900 K": -53}, "undoped_seebeck_coefficient_by_axis_microvolt_per_K": {"best conducting": {"300 K": 21, "600 K": 25, "900 K": 26}, "second": {"300 K": 16, "600 K": 23, "900 K": 20}, "third": {"300 K": 48, "600 K": 70, "900 K": 75}}, "undoped_conductivity_over_relaxation_time_1e18_per_ohm_m_s": {"300 K": 110, "600 K": 110, "900 K": 110}, "undoped_conductivity_over_relaxation_time_by_axis_1e18_per_ohm_m_s": {"best conducting": {"300 K": 230, "600 K": 230, "900 K": 230}, "second": {"300 K": 86, "600 K": 83, "900 K": 81}, "third": {"300 K": 12, "600 K": 11, "900 K": 10}}, "undoped_carriers_of_each_sign_per_cm3": {"300 K": 1.1e+21, "600 K": 1.2e+21, "900 K": 1.2e+21}, "fermi_level_above_the_conduction_band_bottom_eV": {"300 K": [0.8, 0.8, 0.81, 0.89], "600 K": [0.81, 0.81, 0.82, 0.91], "900 K": [0.82, 0.83, 0.83, 0.93]}, "conductivity_mass_in_electron_masses": {"300 K": [0.49, 0.49, 0.49, 0.49], "600 K": [0.49, 0.49, 0.49, 0.51], "900 K": [0.5, 0.5, 0.5, 0.54]}, "seebeck_mass_in_electron_masses": {"300 K": [0.35, 0.35, 0.36, 0.42], "600 K": [0.35, 0.35, 0.35, 0.33], "900 K": [0.34, 0.34, 0.34, 0.33]}, "overlap_of_these_bands_eV": 0.97}, "ground_state": {"method": "r²SCAN+rVV10", "program": "dft", "energy_above_hull_meV_per_atom": 54, "magnetic_order": "none"}, "notes_on_the_results": {"notes": ["The undoped crystal's own electrons and holes change the coefficient by 10 μV/K or more up to 10²¹ per cm³ at 300 K, up to 10²¹ at 600 K and up to 10²¹ at 900 K, and the second set's often at heavier doping and lower temperature too. Those values, of which some even have their sign reversed, hang on the overlap, and on giving electrons and holes the same relaxation time. r²SCAN can close a real gap. HSE06 gives these bands no gap.", "The bands have an overlap of 0.97 eV, against an overlap of 0.99 eV without spin–orbit coupling. A narrow gap or an overlap can change much with the method, and these results with it.", "Within 0.3 eV of their bottom, the conduction bands have minima at the zone-boundary point k = (0.5, 0.5, −0.5) (2 valleys). Here k is in the reciprocal axes of the conventional cell. Valleys with a barrier of under 15 meV between them count as one. Where two bands cross, the interpolation can make the crossing look like a valley.", "The sums count the calculated bands' states within 1.2 eV of the band edges, with BoltzTraP2's limit on the Fermi function's argument (fd._FD_XMAX) set to 60. For the second set, our script finds the mean squared velocity at each energy in bins of 0.005 meV, on up to eight randomly shifted k-meshes.", "BoltzTraP2 interpolated the bands from 2,710 k-points that symmetry leaves distinct, and misses further points in and around the overlap by about 2 meV. The crystal's lattice planes lie up to 10.4 Å apart, so each k-point near a band edge was put on a line of 16 across the zone, at right angles to those planes. As a check, the sums were repeated with lines of half as many, and with a Fourier series that is smoother from one line to the next, and on a coarser mesh of the interpolated bands, each time with other random shifts. That changes the given tables of Seebeck coefficients and conductivities by 1% or less, with a coefficient's size taken as at least 86 μV/K and at most 500.", "If the real crystal has a gap, even HSE06 may leave it too narrow or closed, since the structure was relaxed without one, which can move the bonds that set it.", "The undoped values hang on the overlap, and the coefficient above all on the assumption that electrons and holes have the same relaxation time. At 300, 600 and 900 K the two sets disagree even in its sign, so the bands alone don't settle it.", "The values without an axis are for grains of all orientations side by side. In so low a symmetry the axes are the conductivity's principal ones, which are found anew at each doping and temperature. It can conduct under 5% as well along the third as it does at best, so the coefficient there is of little use, and a few carriers of the other sign can set it.", "No doping that was calculated gives the coefficient the carriers' own sign, so they have no power factor."]}, "run_times": {"this_property": ["r²SCAN single point (10 atoms, 48 k-points): 8 s on 4 vCPUs (AMD EPYC).", "r²SCAN single point (10 atoms, 480 k-points): 14 s on 16 vCPUs (AMD EPYC).", "r²SCAN single point with band energies (10 atoms, 225 k-points, bands at 314 k-points): 19 s on 16 vCPUs (AMD EPYC).", "r²SCAN+SOC single point with band energies, 4 runs (10 atoms, 288 k-points): from 41 s (bands at 59 k-points) to 2.4 min (bands at 297 k-points) on 16 vCPUs, summing to 5.3 min.", "r²SCAN+SOC single point with band energies, 9 runs (10 atoms, 288 k-points): from 58 s (bands at 224 k-points) to 3.0 min (bands at 223 k-points) on 16 vCPUs (Intel Xeon), summing to 18 min.", "BoltzTraP2, band interpolation and Boltzmann transport, 2 runs (10 atoms, 7 bands, 2,710 irreducible k-points): 2.8 to 3.3 min each on 16 vCPUs (AMD EPYC).", "BoltzTraP2, band interpolation and Boltzmann transport, 2 runs (10 atoms, 7 bands): 74 s (1,452 irreducible k-points) and 1.7 min (2,710 irreducible k-points) on 4 vCPUs (AMD EPYC).", "BoltzTraP2, band interpolation and search for valleys (10 atoms, 7 bands, 707 irreducible k-points): 26 s on 4 vCPUs (AMD EPYC).", "Together these used 8.2 vCPU-hours."]}}